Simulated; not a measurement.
{"formula": "La3IrC4", "space_group": "C2/m", "property": "plasma frequency and Fermi velocity", "method": {"name": "r²SCAN", "program": "The DFT code and BoltzTraP2 26.3.1", "known_error": "In our tests on 28 metals, its plasma frequencies missed the measured ones by 13% in the median and were mostly too high, most of all in the magnets Fe and FeSn, at 1.7 and 2.6 times the measured."}, "notes": ["BoltzTraP2 interpolated the bands from 16526 irreducible k-points. The sums over the Fermi surface are at 300 K, without spin–orbit coupling. The plasma frequency is Drude's, unscreened. All electrons are taken to have one mean free path λ, which isn't calculated. Correlations that make electrons heavier are left out."], "structure": {"cell": {"a": 16.858, "b": 3.888, "c": 4.457, "beta": 98.9}, "sites": [["La", "2a", 0, 0, 0], ["La", "4i", 0.1752, 0, 0.7126], ["Ir", "2d", 0, 0.5, 0.5], ["C", "4i", 0.3301, 0, 0.7751], ["C", "4i", 0.3993, 0, 0.6685]], "relaxed_in": "r²SCAN", "starting_structure": "a calculated one from the Alexandria database"}, "values": {"plasma_frequency_eV": 2.09, "rms_fermi_velocity_1e5_m_per_s": 3.94, "resistivity_times_mean_free_path_1e-16_ohm_m2": 46.7, "lowest_plasma_frequency_eV": 1.71, "highest_plasma_frequency_eV": 2.68, "resistivity_times_mean_free_path_along_best_axis_1e-16_ohm_m2": 29.7, "resistivity_times_mean_free_path_along_worst_axis_1e-16_ohm_m2": 69.9}, "ground_state": {"method": "r²SCAN", "program": "dft", "energy_above_hull_meV_per_atom": 5, "magnetic_order": "none"}, "notes_on_the_results": {"notes": ["The plasma frequency is 2.68 eV at 10° from [10−1], 1.74 along b and 1.71 at 24° from the normal to the ab plane, with a root mean square of 2.09. On their own k-mesh, these sums have 0.19 states per eV and atom at the Fermi level.", "The resistivity times λ is 29.7 × 10⁻¹⁶ Ω m² at 15° from [10−1], 61.6 along b and 69.9 at 29° from the normal to the ab plane, with a harmonic mean of 46.7.", "The remaining notes are on the crystal's structure and ground state.", "The crystal's relaxation began in space group P-1 with 8 atoms in the primitive cell, and ended within 0.03 Å of the higher symmetry of space group C2/m."]}, "run_times": {"this_property": ["r²SCAN single point with band energies, 17 runs (8 atoms, 320 k-points): from 12 s (bands at 320 k-points) to 35 s (bands at 2,361 k-points) on 16 vCPUs (AMD EPYC), summing to 7.0 min.", "BoltzTraP2, band interpolation and Boltzmann transport, 3 runs (8 atoms, 4 bands): from 3 s (271 irreducible k-points) to 12 s (1,990 irreducible k-points) on 4 vCPUs (Intel Xeon), summing to 20 s.", "BoltzTraP2, band interpolation and Boltzmann transport, 2 runs (8 atoms, 4 bands): 84 s (5,929 irreducible k-points) and 15 min (16,526 irreducible k-points) on 32 vCPUs.", "Together these used 10 vCPU-hours."]}}